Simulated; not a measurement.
{"formula": "Rb3KSb2O5", "space_group": "Cm", "property": "effective masses", "method": {"name": "r²SCAN without spin–orbit coupling or phonons, as the bare bands' conductivity masses, averaged over each edge's carriers at 300 K", "program": "The DFT code and BoltzTraP2 26.3.1", "known_error": "We have no test on bands as narrow as its holes', whose masses depend strongly on the functional, and whose real carriers often hop as small polarons, while in our tests the electrons' masses of 12 semiconductors were 8% off HSE06's."}, "notes": ["A carrier's mass is the harmonic mean over directions.", "The distance to the next band is the least at one k-point, among the states within 0.1 eV of the edge.", "The remaining notes are on the crystal's structure and ground state.", "The gap in r²SCAN is typically 20 to 30% too narrow, by our tests."], "values": {"electron_mass_mₑ": 1.6, "electron_masses_by_direction_mₑ": {"at 12° from [101]": 0.86, "along b": 2.1, "at 21° from c": 4.1}, "electron_density_of_states_mass_mₑ": 2.4, "effective_density_of_conduction_states_at_300_K_per_cm3": 9.6e+19, "conduction_bottom_at": "Γ", "distance_to_the_next_conduction_band_eV": 0.17, "hole_mass_mₑ": 6.6, "hole_masses_by_direction_mₑ": {"at 11° from c": 3.8, "at 11° from the normal to the bc plane": 10, "along b": 11}, "hole_density_of_states_mass_mₑ": 6.3, "effective_density_of_valence_states_at_300_K_per_cm3": 4e+20, "valence_top_at": "Γ", "distance_to_the_next_valence_band_eV": 0.28}, "structure": {"cell": {"a": 10.092, "b": 6.563, "c": 7.823, "beta": 97.57}, "sites": [["Rb", "2a", 0, 0, 0], ["Rb", "2a", 0.3303, 0, 0.2878], ["Rb", "2a", 0.659, 0, 0.6458], ["K", "2a", 0.6655, 0, 0.1466], ["Sb", "2a", 0.3014, 0, 0.809], ["Sb", "2a", 1.002, 0, 0.4567], ["O", "2a", 0.113, 0, 0.687], ["O", "4b", 0.0792, 0.2254, 0.3504], ["O", "4b", 0.2758, 0.2246, 0.9566]], "relaxed_in": "r²SCAN", "starting_structure": "a calculated one from the Open Quantum Materials Database"}, "ground_state": {"method": "r²SCAN", "program": "dft", "energy_above_hull_meV_per_atom": 13, "magnetic_order": "none"}, "run_times": {"this_property": ["r²SCAN single point with band energies (11 atoms, 36 k-points, bands at 57 k-points): 36 s on 4 vCPUs (Intel Xeon).", "r²SCAN single point with band energies, 4 runs (11 atoms, 36 k-points): from 13 s (bands at 291 k-points) to 34 s (bands at 320 k-points) on 16 vCPUs, summing to 90 s.", "BoltzTraP2, band interpolation and Boltzmann transport (11 atoms, 4 bands, 574 irreducible k-points): 8 s on 4 vCPUs (Intel Xeon).", "Together these used 27 vCPU-minutes."]}}